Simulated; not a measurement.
{"formula": "PrPtSb", "space_group": "P6_3mc", "property": "plasma frequency and Fermi velocity", "method": {"name": "r²SCAN", "program": "Our DFT code and BoltzTraP2 26.3.1", "known_error": "In our tests on 28 metals, its plasma frequencies missed the measured ones by 13% in the median and were mostly too high, most of all in the magnets Fe and FeSn, at 1.7 and 2.6 times the measured."}, "notes": ["BoltzTraP2 interpolated the bands from 264 irreducible k-points. The sums over the Fermi surface are at 300 K, without spin–orbit coupling. The plasma frequency is Drude's, unscreened. All electrons are taken to have one mean free path λ, which isn't calculated. Correlations that make electrons heavier are left out.", "The remaining notes are on the crystal's structure and ground state.", "A real form can lie above another if it is made at high pressure or temperature. DFT can also misrank two forms, as r²SCAN puts rutile above anatase, and hcp Co above bcc.", "Pr is calculated as trivalent, with its 4f electrons held in the core, so their moment and levels are left out. Its PAW file is pslibrary's, regenerated with an added f projector that was set by agreement with VASP.", "The ground state's values with spin–orbit coupling are our DFT code's without it, plus the changes that VASP finds in r²SCAN, since our DFT code can't add it with our PAW files that hold 4f electrons in the core."], "values": {"plasma_frequency_eV": 2.27, "rms_fermi_velocity_1e5_m_per_s": 4.38, "resistivity_times_mean_free_path_1e-16_ohm_m2": 46.9, "lowest_plasma_frequency_eV": 1.48, "highest_plasma_frequency_eV": 2.58, "resistivity_times_mean_free_path_along_best_axis_1e-16_ohm_m2": 38.6, "resistivity_times_mean_free_path_along_worst_axis_1e-16_ohm_m2": 82.6}, "structure": {"cell": {"a": 4.549, "c": 8.32}, "sites": [["Pr", "2a", 0, 0, 0], ["Pt", "2b", "1/3", "2/3", 0.2167], ["Sb", "2b", "1/3", "2/3", 0.7588]], "relaxed_in": "r²SCAN", "starting_structure": "a calculated one from the Materials Project"}, "ground_state": {"method": "r²SCAN", "program": "our DFT code", "energy_above_hull_meV_per_atom": 11, "magnetic_order_without_4f_moments": "none"}, "notes_on_the_results": {"notes": ["The plasma frequency is 2.58 eV in the ab plane and 1.48 along c, with a root mean square of 2.27. On their own k-mesh, these sums have 0.26 states per eV and atom at the Fermi level.", "The resistivity times λ is 38.6 × 10⁻¹⁶ Ω m² in the ab plane and 82.6 along c, with a harmonic mean of 46.9.", "The remaining notes are on the crystal's structure and ground state.", "The crystal lies 11 meV per atom above another structure of this formula, one built by analogy with a form of GdPtSb, in space group F-43m."]}, "run_times": {"this_property": ["Our DFT code, r²SCAN single point with band energies, 2 runs (6 atoms, 405 k-points): 16 s (bands at 56 k-points) and 23 s (bands at 135 k-points) on 4 vCPUs (AMD EPYC).", "Our DFT code, r²SCAN single point with band energies, 3 runs (6 atoms, 405 k-points): from 13 s (bands at 320 k-points) to 14 s (bands at 264 k-points) on 16 vCPUs (AMD EPYC), summing to 41 s.", "BoltzTraP2, band interpolation and Boltzmann transport, 3 runs (6 atoms, 6 bands): from 5 s (56 irreducible k-points) to 6 s (264 irreducible k-points) on 4 vCPUs (AMD EPYC), summing to 17 s.", "Together these used 15 vCPU-minutes."]}}